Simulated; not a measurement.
{"formula": "LuPtSb", "space_group": "F-43m", "property": "phonon spectrum", "method": {"name": "harmonic phonons by finite displacements in r²SCAN", "program": "The DFT code for the forces and phonopy 4.13 for the interpolation, with our own scripts for the force constants and sums", "known_error": "In our tests of r²SCAN on insulators without moments, the highest optical frequency at Γ, without any longitudinal shift, was typically 1.3% from the measured one (91 crystals) and the entropy at 298 K 1.2% (62), with nine in ten within about 6 and 4%, but one soft polar mode was 30% too low."}, "notes": ["The force constants are from frozen waves at 6 distinct wavevectors, on a superlattice that is at least 12 Å across.", "The sums over the modes are given whether or not the crystal survives to each temperature, and leave out anharmonicity and thermal expansion.", "An instability between the calculated wavevectors could be missed, as could a weak one to a uniform strain.", "The Debye temperature is that of a Debye spectrum with the same mean frequency, and can lie far from the usual one, which rests on the sound waves.", "The dispersion's lines are in the reciprocal axes of the conventional cell, and run from Γ up to the wave that doubles the primitive cell. A point with * is interpolated, which is least sure for the lowest branches, and can make a real mode imaginary. Without the LO–TO splitting, its longitudinal modes may be too low at ζ = 0, and any interpolated point is less sure.", "The values leave out spin–orbit coupling.", "The remaining notes are on the crystal's structure and ground state.", "With spin–orbit coupling a gap in r²SCAN is usually too narrow, so it needn't be nearer the real one than the gap without."], "caution": "Some of these results are doubtful; see the notes after them.", "values": {"has_imaginary_modes": false, "highest_frequency_cm-1": 175, "optical_frequencies_at_gamma_cm-1": [135, 135, 135, 147, 147, 147], "frequencies_at_zone_boundary_cm-1": {"L": [65, 65, 105, 128, 128, 135, 148, 148, 160], "X": [83, 83, 96, 106, 106, 110, 165, 165, 175]}, "dispersion_cm-1": {"(ζ, 0, 0)": {"ζ = 0": [0, 0, 0, 135, 135, 135, 147, 147, 147], "ζ = 1/4*": [28, 28, 49, 132, 132, 140, 143, 151, 151], "ζ = 1/2": [52, 52, 85, 125, 125, 127, 156, 158, 158], "ζ = 3/4*": [72, 72, 99, 112, 115, 115, 163, 163, 169], "ζ = 1": [83, 83, 96, 106, 106, 110, 165, 165, 175]}, "(ζ, ζ, 0)": {"ζ = 0": [0, 0, 0, 135, 135, 135, 147, 147, 147], "ζ = 1/4*": [37, 39, 67, 128, 136, 138, 143, 149, 155], "ζ = 1/2": [64, 70, 100, 110, 128, 140, 148, 150, 166], "ζ = 3/4*": [79, 84, 96, 104, 113, 124, 159, 162, 173], "ζ = 1": [83, 83, 96, 106, 106, 110, 165, 165, 175]}, "(ζ, ζ, ζ)": {"ζ = 0": [0, 0, 0, 135, 135, 135, 147, 147, 147], "ζ = 1/8*": [24, 24, 44, 134, 135, 135, 147, 147, 150], "ζ = 1/4*": [44, 44, 80, 131, 134, 134, 148, 148, 156], "ζ = 3/8*": [59, 59, 101, 130, 130, 132, 148, 148, 159], "ζ = 1/2": [65, 65, 105, 128, 128, 135, 148, 148, 160]}}, "density_of_states": {"bin_width_cm-1": 10, "percent_of_modes": [0, 0, 0, 1, 2, 3, 6, 8, 4, 5, 10, 8, 10, 10, 6, 13, 12, 3]}, "mean_frequency_cm-1": 119, "mean_frequency_by_element_cm-1": {"Lu": 118, "Pt": 100, "Sb": 138}, "debye_temperature_of_the_mean_frequency_K": 228, "widest_gap_cm-1": 0, "zero_point_energy_meV_per_atom": 22.1, "vibrational_free_energy_meV_per_atom": {"50 K": 21, "100 K": 16, "200 K": -9, "298 K": -46, "600 K": -203, "1000 K": -471}, "vibrational_entropy_J_per_K_mol_atoms": {"50 K": 5.3, "100 K": 16.0, "200 K": 31.1, "298 K": 40.6, "600 K": 57.8, "1000 K": 70.5}, "isochoric_heat_capacity_J_per_K_mol_atoms": {"50 K": 10.8, "100 K": 19.5, "200 K": 23.4, "298 K": 24.2, "600 K": 24.8, "1000 K": 24.9}, "isochoric_specific_heat_at_298_K_J_per_g_K": 0.148, "mean_on_site_force_constant_N_per_m": {"Lu": 156, "Pt": 127, "Sb": 144}, "rms_displacement_along_one_axis_at_298_K_Å": {"Lu": 0.07, "Pt": 0.076, "Sb": 0.069}, "rms_displacement_along_one_axis_at_0_K_Å": {"Lu": 0.031, "Pt": 0.031, "Sb": 0.033}}, "structure": {"cell": {"a": 6.494}, "sites": [["Lu", "4a", 0, 0, 0], ["Pt", "4c", 0.25, 0.25, 0.25], ["Sb", "4b", 0.5, 0.5, 0.5]], "relaxed_in": "r²SCAN", "starting_structure": "a calculated one from the Materials Project"}, "ground_state": {"method": "r²SCAN", "program": "dft", "energy_above_hull_meV_per_atom": 0, "magnetic_order": "none"}, "notes_on_the_results": {"notes": ["With so small a gap the electrons are smeared by 0.15 eV, as a metal's are, which can put some of them across it.", "The band gap in r²SCAN is too small for Born charges, so the LO–TO splitting is left out near Γ, and the top of each band of modes may be too low. So may the highest frequency, and any gap between the bands may be too wide or not be real.", "The zone's boundary is listed only where a wave doubles the cell. The softest mode there has 61% of its kinetic energy on Pt and 30% on Lu, and moves the atoms mostly across the wavevector. Pt moves furthest.", "The spectrum has no gap wider than 6 cm⁻¹.", "The remaining notes are on the crystal's structure and ground state.", "Without spin–orbit coupling, a narrow gap in r²SCAN of a compound of Sb, Te, Hg or Tl can be too wide as well as too narrow."]}, "run_times": {"this_property": ["r²SCAN single point (3 atoms, 3,456 k-points): 13 s on 4 vCPUs (AMD EPYC).", "r²SCAN single point, 14 runs: from 29 s (3 atoms, 3,456 k-points) to 2.2 min (12 atoms, 864 k-points) on 16 vCPUs (AMD EPYC), summing to 18 min.", "phonopy, phonon spectrum and thermal properties from given force constants (3 atoms): 2 s on 4 vCPUs (AMD EPYC).", "phonopy, phonon density of states from given force constants (3 atoms): 2 s on 4 vCPUs (AMD EPYC).", "phonopy, phonon dispersion from given force constants (3 atoms): 2 s on 4 vCPUs (AMD EPYC).", "Together these used 4.8 vCPU-hours."]}}